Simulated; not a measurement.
{"formula": "HgCdO2", "space_group": "C2/m", "property": "refractive index and optical absorption", "method": {"name": "r²SCAN by independent particles, moved to HSE06's gap, without excitons, local fields, phonons or spin–orbit coupling", "program": "dft", "known_error": "In our tests on 54 crystals with direct gaps over 1.2 eV, it missed the refractive index measured below the gap by 3% on average, while Abbe numbers were about a quarter too high, and absorption near the edge was often only half the measured."}, "notes": ["The onsets share the error of HSE06's gap. In our tests on 31 oxides and halides of Zn, Cd, Ga, In, Ge, Sn or Sb, HSE06's gap was nearly always narrower than the measured one, by 0.55 eV on average.", "The remaining notes are on the crystal's structure and ground state.", "The gap of an oxide of Zn, Cd, In or tetravalent Sn in r²SCAN is often half the real one."], "caution": "Some of these results are doubtful; see the notes after them.", "values": {"refractive_index_at_long_wavelengths": 2.2, "electronic_permittivity": 4.85, "refractive_index_at_589_nm": 2.33, "refractive_index_at_589_nm_by_polarisation": {"along b": 2.17, "at 10° from a": 2.21, "at 21° from c": 2.57}, "birefringence_at_long_wavelengths": 0.353, "birefringence_at_589_nm": 0.397, "abbe_number": null, "onset_of_direct_absorption_at_1_per_μm_eV": 2.55, "onset_above_band_gap_eV": 0.62, "onset_of_direct_absorption_at_10_per_μm_eV": 3.95, "direct_absorption_at_589_nm_per_μm": 0.19, "efficiency_of_an_ideal_solar_cell_0.5_μm_thick_by_direct_absorption_percent": 11.0}, "structure": {"cell": {"a": 6.043, "b": 3.476, "c": 6.297, "beta": 101.27}, "sites": [["Hg", "2a", 0, 0, 0], ["Cd", "2d", 0, 0.5, 0.5], ["O", "4i", 0.129, 0, 0.3139]], "relaxed_in": "r²SCAN", "starting_structure": "a calculated one from the Materials Project"}, "ground_state": {"method": "r²SCAN", "program": "dft", "energy_above_hull_meV_per_atom": 0, "magnetic_order": "none"}, "notes_on_the_results": {"notes": ["Every transition is moved up by 0.99 eV, which makes the least direct gap 1.95 eV, as in HSE06. The band gap in HSE06 is 1.93 eV, and without phonons nothing is absorbed between the two.", "The transition across r²SCAN's least direct gap, at Γ, is forbidden or nearly so: its Kane energy 2|p|²/m is under 0.01 eV. The first transition at that point whose mean Kane energy is 1 eV or more lies 1.55 eV higher.", "Direct absorption that is under 1 per μm, but can still matter in a thick piece, begins at the least direct gap of 1.95 eV.", "Some polarisation reaches 1 per μm at 2.24 eV, and at 3.20 eV all of them do, a spread of 0.95 eV.", "Up to 9 eV, the mean ε₂, smoothed, has peaks of 6.2 at 5.0 eV and 5.5 at 6.9 eV.", "Light of 589 nm lies above the direct gap, so the index there is the real part of a complex one, which we haven't tested and which can change fast with the wavelength. The mean index rises by 0.0754 from 656 to 486 nm, for an Abbe number of 17.6, which doesn't count, since the crystal absorbs at or near those wavelengths.", "Sunlight (AM1.5G) offers 16.2 mA/cm² above the band gap of 1.93 eV, of which a film 500 nm thick on a mirror, with no reflection at its front, absorbs 7.4. With only the radiative loss of a perfect absorber with that gap, a film's efficiency would be 11.0%. That is as uncertain as the absorption near the edge.", "The shift exceeds the gap that it corrects, so the strength of the absorption near the edge is uncertain. If p, d or f levels of Hg form a band edge, spin–orbit coupling mixes them, which can brighten a weak or forbidden transition, though not one that parity forbids, and can shrink the spread between polarisations.", "Spin–orbit coupling, which is left out, widens the least direct gap by 0.05 eV, and may move the onsets by as much."]}, "run_times": {"this_property": ["HSE06 single point with band energies (4 atoms, 240 k-points, bands at 1 k-point): 42 s on 16 vCPUs (Intel Xeon).", "r²SCAN single point with independent-particle optics, 2 runs (4 atoms, 500 k-points): 8 s (1 k-point for the optics, 7 empty bands) and 2.3 min (15 empty bands) on 4 vCPUs (AMD EPYC).", "Together these used 21 vCPU-minutes."]}}